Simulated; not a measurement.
{"formula": "K5TiCl8", "space_group": "Cmmm", "property": "orbital make-up of the electronic states", "method": {"name": "r²SCAN+U+rVV10 (U = 1.4 eV on Ti), with Löwdin's projections of the states", "program": "our DFT code", "known_error": "In our tests on eleven compounds of Cr to Ni, VASP's U, which acts on other orbitals than our DFT code's, gave the d states 1 to 9 points more of the valence edge, in one made the lowest empty state another band's, and moved the d states' centre up by up to 0.4 eV and the anion's p down by up to 0.6 in the five where those were compared, while another choice of orbitals often changes a share by 10 to 60% of itself."}, "notes": ["Our DFT code projects the states on free atoms' orbitals, made orthogonal by Löwdin's method, and our own script averages over energy, so counts and shares are approximate.", "A shell's centre is the mean energy of the middle 80% of its filled states, over all its element's atoms, and its marks are the means around their 10% and 90% points. Its count includes its share of the bonds, so a formally empty shell has one too.", "Energies are from the valence-band top, and states are counted down to −17 eV. A shell may have gaps between its marks, so its centre is a mean and needn't be a level. Weight in a distant band can pull a mark far out, and the centre too.", "The U lowers the filled states of the shell that it acts on and raises the empty ones, so these figures depend on its size.", "The shares of the highest filled and the lowest empty state are means over any states that are degenerate with them. Those within 0.3 eV can differ, since a flatter band nearby can outweigh that state.", "The rest of the states lies in shells that aren't named, such as most elements' outer s, or in no orbital, as between the atoms. Most metals' empty p shells aren't projected on, so their neighbours' counts and shares take in part of that weight.", "The remaining notes are on the crystal's structure and ground state.", "In our tests on five chlorides and bromides, the gap in r²SCAN with a U was up to 1.5 eV too narrow.", "r²SCAN+U+rVV10 can choose the wrong magnetic order, or give one to a crystal that really has none.", "A U can give moments to a compound with one d electron that really has none, as it does the metal SrVO₃, and VO₂, whose ions really pair."], "caution": "The crystal's structure or ground state is in some doubt; see the notes after the results.", "structure": {"cell": {"a": 8.721, "b": 12.229, "c": 8.662}, "sites": [["K", "2a", 0, 0, 0], ["K", "8m", 0.25, 0.25, 0.2492], ["Ti", "2d", 0, 0, 0.5], ["Cl", "4i", 0, 0.2479, 0], ["Cl", "4j", 0, 0.204, 0.5], ["Cl", "8o", 0.1995, 0, 0.3025]], "relaxed_in": "r²SCAN+U+rVV10 (U = 1.4 eV on Ti)", "starting_structure": "a calculated one, made by putting other elements into a structure from the Materials Project or the Crystallography Open Database and relaxing it with the learned potential PET-OMat"}, "values": {"filled_shells": {"K 3p": {"electrons_per_atom": 6.0, "centre_eV": -12.65, "lower_mark_eV": -12.7, "upper_mark_eV": -12.5}, "Ti 3d": {"electrons_per_atom": 2.4, "centre_eV": null, "lower_mark_eV": null, "upper_mark_eV": 0.0}, "Cl 3p": {"electrons_per_atom": 5.7, "centre_eV": -2.56, "lower_mark_eV": -3.6, "upper_mark_eV": -1.8}}, "shares_within_0.3_eV_of_the_valence_band_top_percent": {"Ti 3d": 78, "Cl 3p": 20, "the rest": 2}, "shares_within_0.3_eV_of_the_conduction_band_bottom_percent": {"Ti 3d": 87, "Cl 3p": 10, "the rest": 3}, "shares_of_the_highest_filled_state_percent": {"Ti 3d": 77, "Cl 3p": 22, "the rest": 1}, "shares_of_the_lowest_empty_state_percent": {"Ti 3d": 85, "Cl 3p": 10, "the rest": 5}, "other_spins_edge_below_the_valence_band_top_eV": 1.72, "other_spins_edge_above_the_conduction_band_bottom_eV": 0.65, "top_and_bottom_have_opposite_spins": false}, "ground_state": {"method": "r²SCAN+U+rVV10", "program": "our DFT code", "energy_above_hull_meV_per_atom": 47, "magnetic_order": "ferromagnetic", "kind_of_order_is_decided_in_this_method": false}, "notes_on_the_results": {"notes": ["Part of Ti 3d lies far down, among the s bands, which pull its lower mark down to −6.7 eV, and can pull its centre too, which comes out at −2.43 eV, so neither is given as a value.", "The highest energy at which K 3p holds most of the states is −12.38 eV, and the next band begins 7.95 eV above that.", "The remaining notes are on the crystal's structure and ground state.", "The magnetic order is undecided, since the lowest states are too close to rank with confidence. The spins lie 7.5 Å or more apart and hardly couple, so they would be paramagnetic at all but the lowest temperatures.", "The gap depends on the order: in r²SCAN+U+rVV10 and on the same k-points, another state, with opposed spins and no net moment, has a gap that is 0.07 eV wider.", "The electrons with a U may settle in several states, and this is the lowest that a search found in this cell."]}, "run_times": {"this_property": ["Our DFT code, r²SCAN+U+rVV10 single point with density of states (14 atoms, 48 k-points, 448-point k-mesh for the density of states, spin-polarised): 57 s on 16 vCPUs (Intel Xeon)."]}}